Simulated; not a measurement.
{"formula": "Pu2H4Se", "space_group": "R-3m", "property": "effective masses", "method": {"name": "r²SCAN without spin–orbit coupling or phonons, as the bare bands' conductivity masses, averaged over each edge's carriers at 300 K", "program": "The DFT code and BoltzTraP2 26.3.1"}, "notes": ["A carrier's mass is the harmonic mean over directions.", "The distance to the next band is the least at one k-point, among the states within 0.1 eV of the edge.", "The moments are held in their order, which a real crystal may have lost at 300 K. Another order, even of nearly the same energy, can halve or double a heavy mass.", "In reality an actinide's 5f bands are much changed by spin–orbit coupling and by correlation, which are left out, so the figures for any edge that is made of them are only a rough guide.", "Coordinates of k are in the reciprocal axes of the conventional cell.", "The remaining notes are on the crystal's structure and ground state.", "A partly filled 5f shell has several states in r²SCAN, and a calculation can end in one that is up to 0.1 eV per atom above the lowest, with another gap and another ranking of the magnetic orders.", "r²SCAN puts the filled 5f levels of plutonium too high and the empty ones too low, so the real gap may be much wider than r²SCAN's.", "The ground state's two gaps alone don't show whether spin–orbit coupling has inverted the bands.", "With spin–orbit coupling a gap in r²SCAN is usually too narrow, unless the bands are inverted, so it needn't be nearer the real one than the gap without.", "r²SCAN can choose the wrong magnetic order, or give one to a crystal that really has none."], "caution": "Some of these results are doubtful; see the notes after them.", "structure": {"cell": {"a": 3.864, "c": 21.888}, "sites": [["Pu", "6c", 0, 0, 0.2415], ["H", "6c", 0, 0, 0.1368], ["H", "6c", 0, 0, 0.4349], ["Se", "3a", 0, 0, 0]], "relaxed_in": "r²SCAN", "starting_structure": "a calculated one from the Alexandria database"}, "values": {"electron_mass_mₑ": 4.3, "electron_masses_by_direction_mₑ": {"in the ab plane": 3.2, "along c": 12}, "electron_density_of_states_mass_mₑ": 3.2, "effective_density_of_conduction_states_at_300_K_per_cm3": 1.5e+20, "conduction_bottom_at": "Γ", "distance_to_the_next_conduction_band_of_its_spin_eV": 0.44, "hole_mass_mₑ": 7.3, "hole_masses_by_direction_mₑ": {"in the ab plane": 6.0, "along c": 14}, "hole_density_of_states_mass_mₑ": 17, "effective_density_of_valence_states_at_300_K_per_cm3": 1.7e+21, "valence_top_at": "near k = (0.29, 0.29, 1.43)", "distance_to_the_next_valence_band_of_its_spin_eV": 0.19}, "ground_state": {"method": "r²SCAN", "program": "dft", "energy_above_hull_meV_per_atom": 0, "magnetic_order": "antiferromagnetic"}, "notes_on_the_results": {"notes": ["Spin–orbit coupling, which is left out, takes much of r²SCAN's gap, so the real masses may be far from these, and even several times lighter.", "HSE06 puts the valence top near k = (0.11, 0.11, 1), so the holes' masses may differ from these.", "The gap of these bands, 0.66 eV, is well under HSE06's, 2.43, so their edges may be other states than the real ones, or have other shapes.", "The remaining notes are on the crystal's structure and ground state.", "The ground state's moments on plutonium are the spins alone, without the orbital moments that spin–orbit coupling brings. The real moments on plutonium, and their order, may be quite different, or they may vanish."], "on_the_method": {"known_error": "We have no test on magnets or on bands as narrow as its electrons' and holes', whose masses depend strongly on the functional, and whose real carriers often hop as small polarons."}}, "run_times": {"this_property": ["r²SCAN single point with band energies, 3 runs (7 atoms, 400 k-points, spin-polarised): from 40 s (bands at 1 k-point) to 63 s (bands at 66 k-points) on 4 vCPUs (Intel Xeon), summing to 2.5 min.", "r²SCAN single point with band energies, 3 runs (7 atoms, 400 k-points, spin-polarised): from 28 s (bands at 320 k-points) to 37 s (bands at 296 k-points) on 16 vCPUs (Intel Xeon), summing to 97 s.", "BoltzTraP2, band interpolation and Boltzmann transport (7 atoms, 8 bands, 353 irreducible k-points): 11 s on 4 vCPUs (AMD EPYC).", "Together these used 37 vCPU-minutes."]}}